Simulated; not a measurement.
{"formula": "SrRh2Sb2", "space_group": "P4/nmm", "property": "electric field gradients and quadrupole couplings", "method": {"name": "r²SCAN", "program": "dft", "known_error": "In our tests on 74 crystals, none a known magnet or with a U, 83 quadrupole couplings lay typically 10% from the measured ones, but small ones can be far off, and in four salts with nearly degenerate d orbitals Fe's Mössbauer splittings were mostly 1.6 to 3 times too large."}, "notes": ["The gradients are for atoms at rest. Vzz is the tensor's principal value of largest size. A coupling is the size of eQVzz/h, for the isotope's tabulated quadrupole moment Q (Stone, IAEA, INDC(NDS)-0833, 2021). A site's number counts its element's sites in the structure's order.", "Spin–orbit coupling is left out, which can move the gradients at and beside Sb. In our tests it moved some heavy elements' by next to nothing, and Bi's in Bi₂Se₃ by over half.", "The gradients are those of the magnetic state, whose order, uneven filling of the orbitals or slight distortion can give a site a gradient or an asymmetry that the structure's symmetry forbids. Where it makes a site's atoms differ, the largest is given. An NQR line leaves out the hyperfine field of that order, which would split it."], "caution": "Some of these results are doubtful; see the notes after them.", "structure": {"origin_choice": 2, "cell": {"a": 4.579, "c": 10.55}, "sites": [["Sr", "2c", 0.25, 0.25, 0.2489], ["Rh", "2a", 0.75, 0.25, 0], ["Rh", "2c", 0.25, 0.25, 0.6225], ["Sb", "2b", 0.75, 0.25, 0.5], ["Sb", "2c", 0.25, 0.25, 0.8724]], "relaxed_in": "r²SCAN", "starting_structure": "a calculated one, made by putting other elements into a structure from the Materials Project or the Crystallography Open Database and relaxing it with the learned potential PET-OMat"}, "values": {"sites": {"Sr": {"Vzz_1e21_V_per_m2": 1.01, "asymmetry": 0.0, "isotope": "87Sr", "quadrupole_coupling_size_MHz": 7.42, "highest_NQR_line_MHz": 1.24}, "Rh1": {"Vzz_1e21_V_per_m2": -2.15, "asymmetry": 0.0}, "Rh2": {"Vzz_1e21_V_per_m2": -4.03, "asymmetry": 0.0}, "Sb1": {"Vzz_1e21_V_per_m2": -19.0, "asymmetry": 0.0, "Vzz_axis": "along c", "isotope": "121Sb", "quadrupole_coupling_size_MHz": 249, "highest_NQR_line_MHz": 74.8}, "Sb2": {"Vzz_1e21_V_per_m2": -3.28, "asymmetry": 0.0, "Vzz_axis": "along c (towards a neighbouring Rh)", "isotope": "121Sb", "quadrupole_coupling_size_MHz": 43.1, "highest_NQR_line_MHz": 12.9}}}, "ground_state": {"method": "r²SCAN", "program": "dft", "energy_above_hull_meV_per_atom": 0, "magnetic_order": "antiferromagnetic", "kind_of_order_is_decided_in_this_method": false}, "notes_on_the_results": {"notes": ["By Löwdin's projections, Sb1's p orbital along the axis of Vzz holds 1.26 electrons, and the two across it 1.03 each on average; Sb2's p orbital along the axis of Vzz holds 1.13 electrons, and the two across it 1.13 each on average. These counts move charge from anions to cations, so they compare only between sites with like neighbours, and to about 0.03 electron. In our tests such counts followed large changes of a gradient, but not always those of about 10%.", "At Sr, Rh1 and Rh2, a coarser mesh of k-points may change the gradient by up to a quarter, or by 0.04 × 10²¹ V/m² where it is small.", "The remaining notes are on the crystal's structure and ground state.", "The magnetic order is undecided, since the lowest states are too close to rank with confidence. DFT often gives a metal weak moments that the real one lacks, so this one's may not be real.", "The ground state leaves out spin–orbit coupling, which is strong on Rh, and can change or remove the moments, and with them the order and any gap."]}, "run_times": {"this_property": ["r²SCAN single point with electric field gradients, 2 runs (20 atoms, spin-polarised): 41 s (256 k-points) and 75 s (400 k-points) on 16 vCPUs (AMD EPYC).", "r²SCAN single point (20 atoms, 256 k-points, spin-polarised): 64 s on 16 vCPUs (AMD EPYC).", "Together these used 48 vCPU-minutes."]}}